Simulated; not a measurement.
{"subject": "A step of wet etching: the Si–Br bond of Si(SiH₃)₃–Br, attacked in water by H₃O⁺ (hydrolysis), with no further water molecules", "context": "The cluster is a free molecule that stands for one site of silicon after a halogen's etch, with no lattice to hold it. The etchant is met in acid baths. Clusters and etchants are crossed systematically, so this needn't be a workable etch, and one step's rate isn't a film's etch rate.", "cluster_smiles": "[SiH3][Si:1]([SiH3])([SiH3])[Br:2]", "etchant_smiles": "[OH3+:3]", "numbered_atoms": "1 is the centre, 2 leaves it, and 3 or an atom like it attacks. Protons on N, O, S and halogens are free to move, so the names are of the starting forms.", "total_charge": 1, "method": {"search": "A learned potential (OrbMol-v2), with a correction for the solvent that we fitted to DFT, searched at random for the complexes, intermediates and saddles, with protons passing directly or by way of the other molecules. It kept only paths on which the named etchant breaks the named bond, though a water may bind the centre too, and which leave the cluster's other bonds whole. So an attack by another of the molecules, on another bond or on a capping group may be faster. Most of that search ran on a quicker network that we taught to copy the potential, which then refined the lowest. All structures are closed shells, so no path by way of radicals, or of the solid's own electrons and holes, was searched.", "structures_and_vibrations": "B3LYP-D4 in PySCF, in a C-PCM continuum of water with SMD's radii (but at least 2 Å for metals), then converged the lowest candidates, followed each saddle downhill to both its ends by relaxations in short steps, and gave the vibrations, by differences of its forces. Its basis is def2-SVP on H to F, and def2-TZVP on heavier atoms without the main groups' f functions, with diffuse functions on N, chalcogens and halogens. Every structure, vibration and energy here is from DFT or beyond. ", "energies": "Final energies are single points by PySCF, in the def2-TZVPD basis with density fitting, in SMD's continuum of water at 25 °C, with SMD18's radii for Br and I and at least 2 Å for each metal. Elements past Kr have def2's scalar-relativistic core potentials, and there is no other relativity, no spin–orbit coupling and no counterpoise correction. The second continuum is C-PCM, with 1.2 times the van der Waals radii (1.32 Å for H, and at least 2.4 Å for metals) and no surface tensions. The values in a vacuum are on the same structures. There most ions with two or more negative charges don't bind their last electrons, which only the basis holds in. CCSD(T) is a composite estimate of its basis limit in a vacuum, with ωB97M-V's solvation energy added: Hartree–Fock in quadruple zeta, MP2's correlation extrapolated from triple and quadruple zeta (both by PySCF), and Psi4's DLPNO-CCSD(T) less its local MP2 in triple zeta, with its normal cut-offs, but for a tight one on pairs and looser ones on triples. The bases are jun-cc-pV(n+d)Z for H, B to F and Al to Cl, cc-pwCVnZ for the d block, and aug-cc-pwCVnZ less its highest diffuse shell for the heavier p block, with core potentials from Cu on. The d block's outer cores and the heavier p block's d shells are correlated, and other cores are frozen. On 14 small reactions of ours, the local approximation was 0.014 eV (0.6% of their mean size) from canonical CCSD(T) on average, and at most 0.04 eV (3%), and bound every complex a little too weakly.", "charges_and_bond_orders": "Charges, Wiberg's bond orders (both in intrinsic atomic orbitals) and frontier levels are ωB97M-V's in SMD. Atoms are numbered by their lines in that point's own structure, and angles are in degrees.", "free_energies": "A free energy adds to each method's energy the zero-point and thermal terms of a rigid rotor and harmonic oscillator, with Grimme's free-rotor entropy for soft modes, at 1 mol/L. Each state is the lowest arrangement that was found for it, with no symmetry number or entropy of conformers, so values are for one bond. Changes of conformer and of hydrogen bonds, the moves of protons away from an intermediate's centre or within the reactants' and products' complexes, and a metal's uptake of water are all taken to be fast.", "barriers_and_rates": "The barrier is the largest rise in free energy along the path, from the separate reactants, their complex, or any intermediate that is reached before that rise's top. B3LYP-D4, with estimated thermal terms, judges which minima off the path are so reached. But where such a minimum seemed deep enough to raise the barrier, and its way in lay within about 30 kJ/mol of that top, ωB97M-V at 25 °C settles it for all methods. Every method's barrier is along the path that is lowest by ωB97M-V, which needn't be its own lowest. Rates are Eyring's, with no tunnelling or recrossing. The continuum is that of pure water at 25 °C at every temperature, which is a rough stand-in for a hot or concentrated bath, and its own entropy is counted in the energy. Bringing molecules together costs a gas's entropy here, so a barrier from the separate reactants probably grows too fast with temperature, by roughly 15 kJ/mol in 100 K, and these rates give no reliable activation energy."}, "known_errors": "These calculations missed their check against measurements, in every method. On 31 measured rates of molecules in water, ωB97M-V's barriers are 13 kJ/mol (17%) off on average, which is over a hundredfold in rate. It orders 49 of 53 clearly different pairs of molecules' rates rightly, but its differences are about as far off as the measured ones are large. Against 19 etch rates of Si, Ge and their compounds, each taken as one site's barrier, it's 27 kJ/mol (30%) off, and orders only 16 of 21 clear pairs rightly, so it doesn't predict selectivities. Its 22 activation energies are 30 kJ/mol (51%) too low on average. No molecule tested an oxidation, fluoride's attack on Si, or any bond of Si or Ge but Si–O, and nothing tested HfO₂, ZrO₂, a low-k film or any III–V compound but AlN. The continuum alone hydrates a small ion too weakly, so with few waters the separate reactants lie too high, by tens of kJ/mol where there are none, and the levels above them are too low. The barrier can still be much higher, with so little water to carry a proton or hydrate the group that leaves. Water's own path also runs in such a bath, so a barrier above water's doesn't mean that this etchant slows the step. In our own tests, three new searches in place of the one, with an earlier and less thorough way of following them up, moved 102 barriers by 4 kJ/mol (6%) on average, 13 of them by over 10, and by at most 26. Converging and vibrating the structures again in a triple-zeta basis on every atom moved 21 smaller cases' barriers by 1.2 kJ/mol (1.4%) on average, and by at most 4. The forces leave out the grid's response. Adding it, on a finer grid, moved 34 structures' free energies by 0.3 kJ/mol on average (0.4% of a typical barrier), and by at most 3.", "separate_reactants": {"about": "The zero of every level is the cluster alone at 1 mol/L, and the etchant together with its waters at 1 mol/L, each in the continuum.", "cluster": {"centre": "Si2", "centre's_charge": 0.14, "centre's_neighbours": [{"atoms": "Si2–Br5", "group": "Br, which leaves", "length_ang": 2.303, "bond_order": 0.86, "charge": -0.32, "hydrogen_bonds_accepted": 0}, {"atoms": "Si2–Si1", "group": "SiH₃", "length_ang": 2.346, "bond_order": 0.97, "charge": 0.42, "angle_from_the_leaving_atom": 106}, {"atoms": "Si2–Si3", "group": "SiH₃", "length_ang": 2.346, "bond_order": 0.97, "charge": 0.42, "angle_from_the_leaving_atom": 106}, {"atoms": "Si2–Si4", "group": "SiH₃", "length_ang": 2.346, "bond_order": 0.97, "charge": 0.42, "angle_from_the_leaving_atom": 106}], "highest_filled_eV": -9.547, "lowest_empty_eV": 0.407}, "etchant_with_its_waters": {"molecules": "H₃O⁺", "highest_filled_eV": -15.674}}, "mechanism": "direct: no adduct of the new group was found to lie on the path", "lowest_path_found": [{"point": "the reactants' complex", "molecules": "Si₄H₉Br + H₃O⁺", "free_energy_at_25_C_kJ_per_mol": {"ωB97M-V": 29.2, "PBE0-D3(BJ)": 25.1, "r²SCAN-D4": 30.4, "LC-ωPBE-D3(BJ)": 27.0, "CCSD(T)": 31.8, "ωB97M-V in C-PCM": 37.6}, "energy_without_thermal_terms_by_ωB97M-V_kJ_per_mol": -10.5, "centre": "Si2", "centre's_charge": 0.14, "centre's_neighbours": [{"atoms": "Si2–Br5", "group": "Br, which leaves", "length_ang": 2.304, "bond_order": 0.86, "charge": -0.32, "hydrogen_bonds_accepted": 0}, {"atoms": "Si2–Si1", "group": "SiH₃", "length_ang": 2.347, "bond_order": 0.97, "charge": 0.43, "angle_from_the_leaving_atom": 105}, {"atoms": "Si2–Si3", "group": "SiH₃", "length_ang": 2.347, "bond_order": 0.97, "charge": 0.43, "angle_from_the_leaving_atom": 105}, {"atoms": "Si2–Si4", "group": "SiH₃", "length_ang": 2.347, "bond_order": 0.97, "charge": 0.43, "angle_from_the_leaving_atom": 106}]}, {"point": "saddle 1", "what": "Between the two ends of its descents, Si2–O6 forms, Si2–Br5 breaks and H18 moves from O6 to Br5.", "unstable_mode_per_cm": "208i", "that_mode_mostly_changes": ["Br5–H18", "Si2–O6", "O6–H18"], "free_energy_at_25_C_kJ_per_mol": {"ωB97M-V": 198.7, "PBE0-D3(BJ)": 195.8, "r²SCAN-D4": 195.5, "LC-ωPBE-D3(BJ)": 207.3, "CCSD(T)": 213.5, "ωB97M-V in C-PCM": 187.9}, "energy_without_thermal_terms_by_ωB97M-V_kJ_per_mol": 165.1, "centre": "Si2", "centre's_charge": 0.3, "centre's_neighbours": [{"atoms": "Si2–Br5", "group": "Br, which leaves", "length_ang": 3.334, "bond_order": 0.12, "charge": -0.55, "hydrogen_bonds_accepted": 1}, {"atoms": "Si2–Si1", "group": "SiH₃", "length_ang": 2.359, "bond_order": 0.97, "charge": 0.46, "angle_from_the_leaving_atom": 142}, {"atoms": "Si2–Si3", "group": "SiH₃", "length_ang": 2.355, "bond_order": 0.98, "charge": 0.48, "angle_from_the_leaving_atom": 76}, {"atoms": "Si2–Si4", "group": "SiH₃", "length_ang": 2.355, "bond_order": 0.98, "charge": 0.48, "angle_from_the_leaving_atom": 76}, {"atoms": "Si2–O6", "group": "OH₃", "length_ang": 2.576, "bond_order": 0.15, "charge": -0.54, "hydrogen_bonds_accepted": 0, "angle_from_the_leaving_atom": 57}], "other_changing_bonds": [{"atoms": "Br5–H18", "length_ang": 1.806, "bond_order": 0.39}, {"atoms": "O6–H18", "length_ang": 1.131, "bond_order": 0.48}]}, {"point": "the products' complex", "molecules": "Si₄H₁₁O⁺ + HBr", "free_energy_at_25_C_kJ_per_mol": {"ωB97M-V": 71.4, "PBE0-D3(BJ)": 79.1, "r²SCAN-D4": 79.9, "LC-ωPBE-D3(BJ)": 70.2, "CCSD(T)": 79.6, "ωB97M-V in C-PCM": 49.0}, "energy_without_thermal_terms_by_ωB97M-V_kJ_per_mol": 47.1, "centre": "Si2", "centre's_charge": 0.34, "centre's_neighbours": [{"atoms": "Si2–Br5", "group": "BrH, which leaves", "length_ang": 3.506, "bond_order": 0.06, "charge": -0.12, "hydrogen_bonds_accepted": 0}, {"atoms": "Si2–Si1", "group": "SiH₃", "length_ang": 2.359, "bond_order": 0.98, "charge": 0.44}, {"atoms": "Si2–Si3", "group": "SiH₃", "length_ang": 2.36, "bond_order": 0.98, "charge": 0.44}, {"atoms": "Si2–Si4", "group": "SiH₃", "length_ang": 2.356, "bond_order": 0.98, "charge": 0.43}, {"atoms": "Si2–O6", "group": "OH₂", "length_ang": 1.851, "bond_order": 0.51, "charge": -0.64, "hydrogen_bonds_accepted": 0}]}], "barrier": {"at_25_C_kJ_per_mol": {"ωB97M-V": 198.7, "PBE0-D3(BJ)": 195.8, "r²SCAN-D4": 195.5, "LC-ωPBE-D3(BJ)": 207.3, "CCSD(T)": 213.5, "ωB97M-V in C-PCM": 187.9}, "range_over_the_methods_kJ_per_mol": 25.6, "that_range_as_percent_of_ωB97M-V's_barrier": 13, "by_ωB97M-V_it_runs": "from the separate reactants to saddle 1", "its_parts_by_ωB97M-V_kJ_per_mol": {"energy_in_a_vacuum": 67.2, "the_continuum": 97.9, "zero_point_energy": -4.0, "thermal_enthalpy": -2.6, "minus_T_times_entropy": 40.2}, "the_same_rise_by_the_structures'_B3LYP-D4_kJ_per_mol": 180.2}, "rates": [{"celsius": 25, "barrier_by_ωB97M-V_kJ_per_mol": 198.7, "log10_of_the_rate_per_second_with_1_mol_per_L_of_etchant": {"ωB97M-V": -22.0, "PBE0-D3(BJ)": -21.5, "r²SCAN-D4": -21.5, "LC-ωPBE-D3(BJ)": -23.5, "CCSD(T)": -24.6, "ωB97M-V in C-PCM": -20.1}, "log10_of_the_dilute_rate_constant_from_the_separate_reactants_by_ωB97M-V_L_per_mol_s": -22.0}, {"celsius": 80, "barrier_by_ωB97M-V_kJ_per_mol": 206.1, "log10_of_the_rate_per_second_with_1_mol_per_L_of_etchant": {"ωB97M-V": -17.6, "PBE0-D3(BJ)": -17.2, "r²SCAN-D4": -17.1, "LC-ωPBE-D3(BJ)": -18.9, "CCSD(T)": -19.8, "ωB97M-V in C-PCM": -16.0}}, {"celsius": 160, "barrier_by_ωB97M-V_kJ_per_mol": 216.6, "log10_of_the_rate_per_second_with_1_mol_per_L_of_etchant": {"ωB97M-V": -13.2, "PBE0-D3(BJ)": -12.8, "r²SCAN-D4": -12.8, "LC-ωPBE-D3(BJ)": -14.2, "CCSD(T)": -15.0, "ωB97M-V in C-PCM": -11.9}}], "net_reaction": {"about": "That bond's reaction with the neutral reagent, between separate molecules in the continuum with no explicit water, each at 1 mol/L but for water, which is pure. Against eight measured equilibria, ωB97M-V's net reactions are 28 kJ/mol (109%) too favourable for the four in which HF replaces a borate's OH, and 6 (47%) off on average for the rest.", "smiles": "O + [SiH3][Si]([SiH3])([SiH3])Br >> Br + O[Si]([SiH3])([SiH3])[SiH3]", "free_energy_at_25_C_kJ_per_mol": {"ωB97M-V": 26.5, "PBE0-D3(BJ)": 33.8, "r²SCAN-D4": 24.9, "LC-ωPBE-D3(BJ)": 29.1, "CCSD(T)": 30.1, "ωB97M-V in C-PCM": 20.0}, "energy_without_thermal_terms_by_ωB97M-V_kJ_per_mol": 43.5}, "starts_in_the_search": 11794, "series": ["Si–Br, with H or SiH₃ on the centre, in which what changes is the number of SiH₃ groups on the centre", "Si(SiH₃)₃–Br with each etchant"], "structures_ang": {"the separate cluster": ["Si 1.921 -0.595 1.038", "Si -0.146 0.277 0.353", "Si -1.798 -1.371 0.111", "Si 0.032 1.670 -1.526", "Br -0.856 1.632 2.076", "H 1.742 -1.371 2.292", "H 2.877 0.517 1.278", "H 2.455 -1.486 -0.024", "H -1.923 -2.139 1.376", "H -3.098 -0.729 -0.208", "H -1.415 -2.291 -0.992", "H 0.496 0.867 -2.688", "H -1.294 2.265 -1.833", "H 1.008 2.754 -1.251"], "the reactants' complex": ["Si -0.261 -2.281 -0.476", "Si 0.407 -0.595 1.014", "Si -1.369 0.760 1.735", "Si 2.248 0.641 0.245", "Br 1.143 -1.698 2.898", "O -0.996 1.421 -2.446", "H -1.334 -3.099 0.145", "H 0.899 -3.147 -0.804", "H -0.779 -1.659 -1.725", "H -1.902 1.530 0.579", "H -2.449 -0.089 2.299", "H -0.885 1.705 2.773", "H 1.855 1.388 -0.980", "H 2.677 1.603 1.292", "H 3.370 -0.278 -0.076", "H -1.468 1.746 -1.648", "H -0.038 1.605 -2.330", "H -1.116 0.447 -2.496"], "saddle 1": ["Si -1.402 1.414 -1.423", "Si 0.228 -0.004 -0.475", "Si 0.007 -2.297 -0.964", "Si 2.257 1.016 0.149", "Br 1.030 -1.530 2.378", "O -1.141 0.249 1.693", "H -0.954 1.556 -2.832", "H -2.729 0.762 -1.350", "H -1.393 2.721 -0.727", "H -0.344 -2.343 -2.408", "H 1.283 -2.994 -0.700", "H -1.113 -2.818 -0.149", "H 2.569 1.954 -0.960", "H 2.002 1.768 1.399", "H 3.310 -0.008 0.301", "H -1.157 1.124 2.143", "H -2.051 -0.124 1.729", "H -0.403 -0.445 2.195"], "the products' complex": ["Si -1.605 1.019 -1.254", "Si -0.234 -0.245 0.191", "Si 1.001 0.940 1.816", "Si 0.856 -2.093 -0.783", "Br 2.070 1.588 -1.712", "O -1.514 -1.045 1.262", "H -1.284 0.672 -2.659", "H -3.015 0.662 -0.951", "H -1.380 2.464 -1.014", "H 0.452 0.567 3.145", "H 2.428 0.550 1.728", "H 0.848 2.396 1.590", "H 1.385 -2.956 0.302", "H 1.969 -1.611 -1.636", "H -0.122 -2.850 -1.603", "H -2.311 -1.472 0.885", "H -1.270 -1.529 2.077", "H 1.725 2.945 -1.385"]}, "run_times": ["search by a learned potential (OrbMol-v2) plus a model of solvation, 3 runs (14 to 18 atoms): 21 to 1,074 s each on 16 vCPUs (AMD EPYC).", "convergence of saddles, with the descents to their ends, by B3LYP-D4 in C-PCM water, in PySCF (18 atoms): 460 s on 8 vCPUs (Intel Xeon).", "relaxation of the lowest candidates by B3LYP-D4 in C-PCM water, in PySCF, 3 runs (14 to 18 atoms): 30 to 449 s each on 8 vCPUs (AMD EPYC, Intel Xeon).", "vibrations by B3LYP-D4 in C-PCM water, in PySCF, 5 runs (14 to 18 atoms): 125 to 304 s each on 16 vCPUs (AMD EPYC, Intel Xeon).", "search by a learned potential (OrbMol-v2) plus a model of solvation, 3 runs (2 to 4 atoms): 10 to 19 s each on 4 vCPUs (AMD EPYC).", "relaxation of the lowest candidates by B3LYP-D4 in C-PCM water, in PySCF, 4 runs (2 to 15 atoms): 15 to 36 s each on 4 vCPUs (AMD EPYC).", "vibrations by B3LYP-D4 in C-PCM water, in PySCF, 3 runs (2 to 4 atoms): 7 s each on 4 vCPUs (AMD EPYC, Intel Xeon).", "def2-TZVPD single points in PySCF, in four functionals in SMD water, and in ωB97M-V also in C-PCM and a vacuum, 8 runs (2 to 18 atoms): 16 to 346 s each on 4 vCPUs (AMD EPYC, Intel Xeon)."]}